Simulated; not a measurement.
{"formula": "Mg4Au3Sn", "space_group": "R-3m", "property": "relaxed structure and formation energy", "method": {"name": "r²SCAN", "program": "dft", "known_error": "On alloys and other crystals with few anions or none in our tests, it missed measured formation enthalpies by 0.05 eV per atom and volumes by 1.5% on average. Its competing phases and elements may have used any of our builds. Put on one zero, their energies agreed within 0.13 meV per atom in nine of ten, but about one magnetic run in fifty ended in another state."}, "notes": ["A learned potential took the relaxation's first steps, and DFT finished it. No distortion of lower symmetry was looked for, except any that an order of spins or orbitals brings, so the crystal may be unstable against one.", "The values with spin–orbit coupling rest on a further run, with no atom moved. All the others leave it out.", "The hull is built from a list of measured and predicted phases of these elements, in the same method. Most of those were relaxed by a learned potential and then loosely by DFT, which in a few left the potential's cell as it was.", "In our tests the cohesive energies of 22 transition metals missed by 0.4 eV per atom on average, and a compound carries its elements' errors in proportion.", "The states at the Fermi level are averaged over about 0.1 eV.", "A label such as Mg1 counts that element's sites, in the structure's order.", "The formation energy is relative to hcp Mg, fcc Au and grey Sn.", "Our list of phases has no other structure of this formula, so none was compared.", "r²SCAN puts grey tin, the reference for Sn, about 0.1 eV per atom too far below white tin, the metal (against the real difference in Mehl et al., arXiv:2010.07168). So a metal's formation energy can be about 0.1 eV too high for each Sn atom, as our fit to measured intermetallics also finds, with a wide scatter. That changes its energy above the hull only where elemental Sn is a competing phase."], "values": {"formation_energy_eV_per_atom": -0.451, "energy_above_hull_meV_per_atom": 73, "cohesive_energy_eV_per_atom": 3.0, "band_gap_eV": 0.0, "states_at_fermi_level_per_eV_per_atom": 0.28, "unenhanced_sommerfeld_coefficient_mJ_per_K2_per_mol_of_atoms": 0.66, "density_g_per_cm3": 8.93, "volume_Å3_per_atom": 18.76, "magnetic_order": "none", "formation_energy_with_spin_orbit_eV_per_atom": -0.456, "band_gap_with_spin_orbit_eV": 0.0, "states_at_fermi_level_with_spin_orbit_per_eV_per_atom": 0.29, "dimensions_of_bonding": 3, "is_polar": false, "nearest_neighbours_Å": {"Mg–Au": 2.75, "Mg–Sn": 2.95}, "neighbours": {"Mg1": "5 Au (1 at 2.75, 3 at 2.83 and 1 at 3.08 Å), 3 Sn at 2.95 Å and 3 Mg at 3.32 Å", "Mg2": "7 Au (1 at 2.81, 3 at 2.85 and 3 at 2.94 Å), 1 Sn at 3.05 Å and 6 Mg (3 at 3.21 and 3 at 3.32 Å)", "Au1": "8 Mg (2 at 2.75 and 6 at 2.85 Å) [cube]", "Au2": "8 Mg at 2.81 to 3.08 Å and 3 Sn at 3.34 Å", "Sn": "8 Mg (6 at 2.95 and 2 at 3.05 Å) and 6 Au at 3.34 Å"}, "shortest_distances_of_other_pairs_Å": {"Au–Au": 3.36}, "lowest_mixture_of_other_formulas": [{"formula": "Mg5Au3", "space_group": "I4/mcm", "share_of_atoms": 0.5, "formation_energy_eV_per_atom": -0.542, "structure_is_from": "Alexandria"}, {"formula": "MgAuSn", "space_group": "F-43m", "share_of_atoms": 0.375, "formation_energy_eV_per_atom": -0.473, "structure_is_from": "the Materials Project"}, {"formula": "MgAu", "space_group": "Pm-3m", "share_of_atoms": 0.125, "formation_energy_eV_per_atom": -0.61, "structure_is_from": "the Materials Project"}], "energy_above_that_mixture_meV_per_atom": 73}, "structure": {"cell": {"a": 4.714, "c": 23.391}, "sites": [["Mg", "6c", 0, 0, 0.1178], ["Mg", "6c", 0, 0, 0.3697], ["Au", "3a", 0, 0, 0], ["Au", "6c", 0, 0, 0.2494], ["Sn", "3b", 0, 0, 0.5]], "relaxed_in": "r²SCAN", "before_relaxation": {"source": "a calculated one from the Alexandria database", "space_group": "R-3m", "cell": {"a": 4.776, "c": 23.419}, "sites": [["Mg", "6c", 0, 0, 0.118], ["Mg", "6c", 0, 0, 0.3693], ["Au", "3a", 0, 0, 0], ["Au", "6c", 0, 0, 0.2485], ["Sn", "3b", 0, 0, 0.5]]}}, "notes_on_the_results": {"notes": ["No lower state came from starting with parallel spins."]}, "run_times": {"relaxation_and_ground_state": ["The learned potential PET-MAD, first guess at the structure, which DFT may not use (8 atoms): 11 s on 4 vCPUs (AMD EPYC).", "r²SCAN single point, 5 runs (8 atoms): from 7 s (64 k-points, spin-polarised) to 18 s (784 k-points) on 4 vCPUs (AMD EPYC), summing to 57 s.", "r²SCAN relaxation (8 atoms, 256 k-points, 4 steps): 15 s on 4 vCPUs (AMD EPYC).", "r²SCAN relaxation (8 atoms, 784 k-points, 4 steps): 11 s on 16 vCPUs (AMD EPYC).", "r²SCAN single point with band energies (8 atoms, 338 k-points, bands at 154 k-points): 8 s on 16 vCPUs (AMD EPYC).", "r²SCAN single point with density of states (8 atoms, 108 k-points, 864-point k-mesh for the density of states): 18 s on 4 vCPUs (AMD EPYC).", "r²SCAN+SOC single point with density of states (8 atoms, 108 k-points, 864-point k-mesh for the density of states): 16 s on 16 vCPUs (AMD EPYC).", "Together these used 16 vCPU-minutes."]}}